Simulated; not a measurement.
{"formula": "KCdPu2Br8", "space_group": "P2/m", "property": "band gap", "method": {"name": "HSE06, without phonons or spin–orbit coupling", "program": "dft", "known_error": "We have no test on such magnets, and in our tests on four magnetic dioxides of actinides HSE06 missed the measured gap by 0.3 eV on average."}, "notes": ["HSE06 with spin–orbit coupling isn't set up here for magnets.", "Spin–orbit coupling, which is left out, splits a partly filled f shell, and may change this gap markedly.", "Coordinates of k are in the reciprocal axes of the conventional cell.", "The remaining notes are on the crystal's structure and ground state.", "A partly filled 5f shell has several states in r²SCAN, and a calculation can end in one that is up to 0.1 eV per atom above the lowest, with another gap and another ranking of the magnetic orders. In our tests, r²SCAN's volumes for metals with moments on plutonium ran from 6% too small to 10% too large. In our tests, r²SCAN put plutonium's dihalides, Pu₂Cl₅ and Pu₂Br₅ 50 to 150 meV per atom below mixtures of the metal and the trihalide. That is doubtful, since a study of the phase diagram of Pu and PuCl₃ found no lower chloride (Los Alamos report LADC-5728).", "The ground state's moments on plutonium are the spins alone, without the orbital moments that spin–orbit coupling brings. The real moments on plutonium, and their order, may be quite different, and in many such metals they vanish.", "Without a U, r²SCAN+rVV10 can turn an insulating oxide or halide with moments into a metal.", "r²SCAN+rVV10 can give a metal moments that are too large, or that the real one lacks, and can choose the wrong order."], "caution": "The crystal's structure or ground state is in some doubt; see the notes after the results.", "structure": {"cell": {"a": 6.669, "b": 8.948, "c": 6.883, "beta": 91.81}, "sites": [["K", "1a", 0, 0, 0], ["Cd", "1b", 0, 0.5, 0], ["Pu", "2l", 0.5, 0.2562, 0.5], ["Br", "2m", 0.2604, 0, 0.6264], ["Br", "2n", 0.2449, 0.5, 0.6541], ["Br", "4o", 0.2485, 0.281, 0.1462]], "relaxed_in": "r²SCAN+rVV10", "starting_structure": "a calculated one from the Alexandria database"}, "values": {"band_gap_eV": 0.1, "gap_type": "direct", "valence_top_at": "zone-boundary point k = (0, 0.5, 0.5)", "conduction_bottom_at": "zone-boundary point k = (0, 0.5, 0.5)", "least_direct_gap_eV": 0.1, "band_gap_with_spin_orbit_eV": null}, "ground_state": {"method": "r²SCAN+rVV10", "program": "dft", "energy_above_hull_meV_per_atom": 99, "band_gap_eV": 0.0, "band_gap_with_spin_orbit_eV": 0.0, "magnetic_order": "ferromagnetic", "kind_of_order_is_decided_in_this_method": false}, "notes_on_the_results": {"notes": ["Both edges belong to the majority spin.", "The remaining notes are on the crystal's structure and ground state.", "The magnetic order is undecided, since the lowest states are too close to rank with confidence.", "The ground state's Fermi level lies about 0.1 eV above a gap of about 0.4 eV, with 1 electron between them for every 12 atoms. DFT can miss strong correlation in the 5f bands of plutonium, so the real states at the Fermi level may be quite different.", "Spin–orbit coupling takes the ground state's density of states at the Fermi level from 0.52 to 0.65 per eV per atom."]}, "run_times": {"this_property": ["HSE06 single point with band energies, 3 runs (12 atoms, 32 k-points, spin-polarised): from 3.5 min to 24 min (both of those: bands at 1 k-point) on 32 vCPUs (AMD EPYC), summing to 31 min.", "PBEsol+U single point, 2 runs (12 atoms, 8 k-points, spin-polarised): 8 to 13 s each on 4 vCPUs (AMD EPYC).", "PBEsol+U search for the lowest filling of the orbitals (12 atoms, 8 k-points, spin-polarised, light settings): 89 s on 4 vCPUs (AMD EPYC).", "Together these used 17 vCPU-hours."]}}